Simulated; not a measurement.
{"formula": "Mg2MnF6", "space_group": "P-31m", "property": "lattice thermal conductivity", "of": {"temperature_K": 600}, "method": {"name": "the phonons' Boltzmann equation with three-phonon, four-phonon and isotope scattering but none by spins, and wave-like tunnelling between branches, on forces from r²SCAN+U", "program": "The DFT code, phono3py 4.13 and FourPhonon 1.3, with our own scripts for the force constants", "known_error": "In our test of r²SCAN near 300 K on 7 crystals with such strongly damped phonons, it was typically a factor of 1.4 from the measured value, and mostly too low. None of those was a metal or a magnet, or held hydrogen."}, "notes": ["The crystal is taken as perfectly ordered, and any mixing of its elements on one kind of site, as in a solid solution, would usually lower the conductivity, and greatly if their masses differ widely.", "The conductivity is a mean over directions, for the perfect lattice as it is at 0 K, whether or not that survives to this temperature.", "The force constants were fitted to the forces in 52 randomly displaced supercells, with Born charges found by perturbation theory with PBEsol+U, on the crystal as relaxed in that, with a U of 3.9 eV on Mn.", "The forces are those of the antiferromagnetic state that was calculated, at 0 K. Heat that the spins carry is left out, and so is their scattering of phonons. That scattering would lower the lattice's part, above all where the spins are disordered. In our test at 300 K, MnF₂, MnO and MnTe, and NiO and Fe₂O₃ with a U, came out at 0.7 to 1.4 times their measured conductivities, but Cr₂O₃ at 3.4 times.", "The strongest bonds set the cubic forces' share, which says little of a loosely held atom.", "The carriers' medians are weighted by the heat that each mode carries, and that of the free path needn't be the product of the other two. These medians follow whichever modes still carry the heat, so more scattering can raise them.", "Branches are counted from the lowest at each wavevector.", "The phonons' mesh has 1,331 wavevectors, and a listed mode's share of the heat is that of all its equivalent wavevectors together. The modes nearest Γ also stand for the longer waves that the mesh misses, so their shares, and those of the lowest frequencies, depend on the mesh.", "Tunnelling between branches is in the conductivity, and is left out of the shares of the heat and of the medians.", "The heat capacity and the diffusivity too are the vibrations' alone.", "Wavevectors q are in the reciprocal axes of the conventional cell.", "The remaining notes are on the crystal's structure and ground state.", "In our tests on five chlorides and bromides, the gap in r²SCAN with a U was up to 1.5 eV too narrow. We have tested no fluoride, whose gap may be several eV too narrow.", "r²SCAN+U can choose the wrong magnetic order, or give one to a crystal that really has none."], "caution": "Some of these results are doubtful; see the notes after them.", "structure": {"cell": {"a": 5.127, "c": 4.545}, "sites": [["Mg", "2c", "1/3", "2/3", 0], ["Mn", "1b", 0, 0, 0.5], ["F", "6k", 0.3454, 0, 0.2315]], "relaxed_in": "r²SCAN+U (U = 1.7 eV on Mn)", "starting_structure": "a calculated one from the Alexandria database"}, "values": {"conductivity_W_per_m_K": 4.0, "conductivity_by_axis_W_per_m_K": {"a": 4.3, "b": 4.3, "c": 3.3}, "isotopically_pure_conductivity_W_per_m_K": 4.0, "conductivity_in_100_nm_grains_W_per_m_K": 3.5, "conductivity_by_axis_within_one_100_nm_grain_W_per_m_K": {"a": 3.8, "b": 3.8, "c": 2.8}, "frequency_below_which_heat_is_carried_in_100_nm_grains_cm-1": {"50%": 100, "90%": 276}, "percent_of_heat_by_the_lowest_three_branches_in_100_nm_grains": 67, "lattice_thermal_diffusivity_mm2_per_s": 1.2, "isochoric_heat_capacity_MJ_per_m3_K": 3.43, "heat_carriers": {"median_free_path_nm": 8.7, "median_speed_km_per_s": 3.0, "median_lifetime_ps": 2.5, "percent_of_heat_capacity_that_carries_half_the_heat": 1.6}, "frequency_below_which_heat_is_carried_cm-1": {"50%": 90, "90%": 257}, "percent_of_heat_by_frequency_cm-1": {"0 to 50": 24, "50 to 100": 34, "100 to 150": 17, "150 to 200": 10, "200 to 250": 6, "250 to 300": 3, "300 to 350": 3, "over 350": 4}, "percent_of_heat_by_branch": {"1": 27, "2": 21, "3": 24, "4": 3, "5": 2, "6": 3, "7 to 27": 19}, "modes_that_carry_the_most_heat": [{"branch": 3, "at": "q = (1/11, 0, 0)", "equivalent_wavevectors": 6, "frequency_cm-1": 47, "speed_km_per_s": 6.8, "lifetime_ps": 11, "percent_of_heat": 4.8}, {"branch": 1, "at": "q = (1/11, 0, 1/11)", "equivalent_wavevectors": 12, "frequency_cm-1": 28, "speed_km_per_s": 3.0, "lifetime_ps": 26, "percent_of_heat": 3.8}, {"branch": 3, "at": "q = (1/11, 0, 1/11)", "equivalent_wavevectors": 12, "frequency_cm-1": 63, "speed_km_per_s": 6.5, "lifetime_ps": 4.3, "percent_of_heat": 3.0}, {"branch": 2, "at": "q = (1/11, 0, 1/11)", "equivalent_wavevectors": 12, "frequency_cm-1": 35, "speed_km_per_s": 3.8, "lifetime_ps": 10, "percent_of_heat": 2.5}, {"branch": 1, "at": "q = (1/11, 0, 0)", "equivalent_wavevectors": 6, "frequency_cm-1": 24, "speed_km_per_s": 3.4, "lifetime_ps": 22, "percent_of_heat": 2.4}, {"branch": 3, "at": "q = (0, 0, 1/11)", "equivalent_wavevectors": 2, "frequency_cm-1": 37, "speed_km_per_s": 5.5, "lifetime_ps": 19, "percent_of_heat": 2.0}, {"branch": 2, "at": "q = (1/11, 0, 0)", "equivalent_wavevectors": 6, "frequency_cm-1": 27, "speed_km_per_s": 4.0, "lifetime_ps": 12, "percent_of_heat": 1.9}, {"branch": 3, "at": "q = (1/11, 1/11, 0)", "equivalent_wavevectors": 6, "frequency_cm-1": 80, "speed_km_per_s": 6.6, "lifetime_ps": 4.8, "percent_of_heat": 1.5}], "heat_capacity_weighted_anharmonic_linewidth_percent_of_frequency": 4.0, "cubic_forces_at_classical_thermal_displacements_percent_of_harmonic": 27, "four_phonon_percent_of_heat_carrying_phonons_scattering": 13, "tunnelling_percent_of_conductivity": 16}, "ground_state": {"method": "r²SCAN+U", "program": "dft", "energy_above_hull_meV_per_atom": 23, "magnetic_order": "antiferromagnetic", "kind_of_order_is_decided_in_this_method": false}, "notes_on_the_results": {"notes": ["The conductivity would be 13% higher without four-phonon scattering, and 1% higher in the relaxation-time approximation.", "Our own correction for the longest sound waves, which phono3py's mesh samples poorly, gives 8% of the conductivity.", "The grains' walls are taken to scatter every phonon. The conductivity in grains includes 0.63 W/(m K) of tunnelling, which was calculated again with the walls' scattering added to the modes' widths. The values by axis within one grain include tunnelling.", "Tunnelling isn't calculated again for the mean values without four-phonon scattering and with one isotope of each element, but is held at 0.62 W/(m K).", "By the fitted force constants, the lowest optical mode at Γ is 144 cm⁻¹, with 60% of its kinetic energy on F and 39% on Mn; and the lowest mode of the waves that double the cell, at L, is 83 cm⁻¹, with 51% of its kinetic energy on Mn, 27% on F and 22% on Mg. A mode can be low because its atoms are heavy, so these shares needn't show which atom is held most loosely.", "At 600 K its phonons are strongly damped. Heat then also shifts their frequencies, which is left out, and can change the value by a third or more.", "A separate calculation of its harmonic spectrum, by frozen waves, found no imaginary mode at its own wavevectors.", "The remaining notes are on the crystal's structure and ground state.", "The magnetic order is undecided, since the lowest states are too close to rank with confidence.", "The gap depends on the order: in r²SCAN+U and on the same k-points, another state, with a net moment of 5.0 μB per formula unit, has a gap that is 0.42 eV narrower."]}, "run_times": {"this_property": ["Drawing of randomly displaced supercells: 2 s on 4 vCPUs (AMD EPYC).", "r²SCAN+U single point, 56 runs (spin-polarised): from 9 s (54 atoms, 2×2×2 k-mesh) to 36 s (90 atoms, 2×2×2 k-mesh) on 16 vCPUs (AMD EPYC), summing to 18 min.", "PBEsol+U single point, 2 runs (18 atoms, spin-polarised): 4 s (48 k-points) and 8 s (196 k-points) on 4 vCPUs (Intel Xeon 6975P-C).", "PBEsol+U relaxation (18 atoms, 48 k-points, spin-polarised, 6 steps): 6 s on 4 vCPUs (AMD EPYC 9R05).", "PBEsol+U single point with band energies, 2 runs (18 atoms, 196 k-points, spin-polarised): 14 s (bands at 3 k-points) and 15 s (bands at 51 k-points) on 4 vCPUs.", "PBEsol+U DFPT permittivity and Born charges with their ground state (18 atoms, 48 k-points, further k-points of its own for the field's response, spin-polarised): 16 s on 16 vCPUs (AMD EPYC).", "phono3py and FourPhonon, phonon Boltzmann transport with three-phonon scattering and randomly sampled four-phonon processes, after a fit of force constants to given forces (9 atoms, 1,331 three-phonon q-points): 3.9 min on 16 vCPUs (Intel Xeon).", "Together these used 5.9 vCPU-hours."]}}